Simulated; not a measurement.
{"formula": "Gd3CuO6", "space_group": "P-1", "property": "magnetic ordering temperature, exchange couplings and magnons", "method": {"name": "r²SCAN fit to collinear orders' energies, with a classical Monte Carlo", "program": "The DFT code and UppASD 6.0.2", "known_error": "Our tests had too few crystals with such spins to give its error."}, "notes": ["These values belong to the calculated collinear order, which may well not be the real one, and another order would have others.", "The couplings are from the energies of collinear orders, with the relaxed crystal held. 27 runs were made, in cells of up to 20 atoms. The k-meshes have 72 to 144 points.", "The model leaves out anisotropy, which can hold a collinear order against a small gain.", "The Curie–Weiss temperature is much rougher than an ordering temperature, and can have the wrong sign where couplings compete.", "A coupling's neighbours are the number of such pairs that an atom of its first site has, on average.", "With the same couplings, quantum spins S would have mean-field and Curie–Weiss temperatures (S + 1)/S times as large as these classical ones.", "The model leaves out the spins' dipolar energy, which matters where they order at a few kelvin.", "An element's sites are numbered as they come in the structure.", "The remaining notes are on the crystal's structure and ground state.", "r²SCAN can choose the wrong magnetic order, or give one to a crystal that really has none."], "values": {"neel_temperature_K": null, "mean_field_temperature_K": null, "curie_weiss_temperature_K": -19, "model_keeps_the_order": false, "magnon_bandwidth_meV": null, "mean_spins_with_what_they_induce_μB": {"Gd1": 7.0, "Gd2": 7.0}, "chief_couplings": [{"pair": "Gd2–Gd2", "distance_Å": 3.63, "neighbours": 1, "spins": "opposed", "J_meV": -1.03}, {"pair": "Gd2–Gd2", "distance_Å": 3.68, "neighbours": 2, "spins": "opposed", "J_meV": -0.34}, {"pair": "Gd2–Gd2", "distance_Å": 3.78, "neighbours": 1, "spins": "opposed", "J_meV": -0.72}, {"pair": "Gd2–Gd2", "distance_Å": 6.09, "neighbours": 1, "spins": "parallel", "J_meV": -0.09}, {"pair": "Gd1–Gd2", "distance_Å": 3.66, "neighbours": 2, "spins": "opposed", "J_meV": -0.69}, {"pair": "Gd1–Gd2", "distance_Å": 3.71, "neighbours": 2, "spins": "parallel", "J_meV": -0.54}, {"pair": "Gd1–Gd2", "distance_Å": 3.8, "neighbours": 2, "spins": "parallel", "J_meV": -0.31}, {"pair": "Gd1–Gd2", "distance_Å": 3.85, "neighbours": 2, "spins": "opposed", "J_meV": -0.34}, {"pair": "Gd1–Gd1", "distance_Å": 3.68, "neighbours": 2, "spins": "opposed", "J_meV": -1.09}]}, "structure": {"cell": {"a": 3.682, "b": 5.452, "c": 6.824, "alpha": 91.61, "beta": 102.54, "gamma": 91.09}, "sites": [["Gd", "1a", 0, 0, 0], ["Gd", "2i", 0.3907, 0.4715, 0.728], ["Cu", "1b", 0, 0, 0.5], ["O", "2i", 0.1238, 0.796, 0.308], ["O", "2i", 0.1424, 0.2783, 0.3778], ["O", "2i", 0.4861, 0.7436, 0.9848]], "relaxed_in": "r²SCAN", "starting_structure": "a calculated one, made by putting other elements into a structure from the Materials Project or the Crystallography Open Database and relaxing it with the learned potential PET-OMat"}, "ground_state": {"method": "r²SCAN", "program": "dft", "energy_above_hull_meV_per_atom": 14, "magnetic_order": "antiferromagnetic"}, "notes_on_the_results": {"notes": ["They are fitted to E = −Σ J e·e over pairs of unit vectors, so a positive J favours parallel spins. There are 16 couplings, out to 6.2 Å, which take in those of longer bonds. Of the couplings, 7 are too small to tell from none, and taken as none. The fit has no separate term for 2 bonds within that reach. The fit misses the energies by 0.03 meV per spin, where those energies span 3.7 meV per spin.", "All of one atom's couplings add up to: Gd1 +2.53, Gd2 +2.53 meV. In such a sum each counts as positive where it favours this order. In the model, parallel spins lie 3.7 meV per spin above this order, with the structure held.", "Cooled in UppASD, the model ends in a spiral or canted state, 0.02 meV per spin below this order. That gain is 1.6% of the cooled state's energy. In that state the Gd1–Gd2 pairs at 3.66 Å that are opposed in this order have a mean cosine of −0.68, and the Gd1–Gd2 pairs at 3.71 Å that are parallel in this order have a mean cosine of +0.42. The gain is under twice what the fit misses its own energies by, so it doesn't show which state is really lower.", "In a classical Monte Carlo (UppASD) the cooled state orders at 4.5 K, against 10.0 K in mean field. Since that state isn't the collinear order that was calculated, neither of its temperatures is given as a value.", "The remaining notes are on the crystal's structure and ground state.", "At its size, the gap in r²SCAN is typically 20 to 40% too narrow, by our tests, and can be under half the real one."]}, "run_times": {"this_property": ["r²SCAN single point, 27 runs (spin-polarised): from 17 s (20 atoms, 80 k-points) to 75 s (20 atoms, 72 k-points) on 16 vCPUs (AMD EPYC), summing to 17 min.", "UppASD, classical Heisenberg Monte Carlo temperature scan with the model's ground state (6 spins and 28 couplings per cell, supercells of some thousands of spins): 61 s on 16 vCPUs (AMD EPYC).", "Together these used 4.7 vCPU-hours."]}}